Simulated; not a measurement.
{"formula": "Tb2Sn2O7", "space_group": "Fd-3m", "property": "surface energy and band edges", "of": {"face": "(3 3 1)", "terminations": ["O, with O at 0.09 Å, 2 Tb (out of Tb3SnO4) at 0.39 Å and O at 0.69 Å beneath it as cut", "TbSnO4 (out of Tb3SnO4), with 2 O at 0.63 Å beneath it as cut"]}, "method": {"name": "r²SCAN on a slab", "program": "our DFT code"}, "notes": ["The cut isn't flat, but goes round some atoms.", "The cut breaks 10.1 Tb–O (2.26 to 2.50 Å) and 7.6 Sn–O (2.05 Å) bonds per nm², for the two new faces together.", "The slab's two sides differ, so its energy and stress are their means, and any pair of numbers is in the order of the terminations.", "The slab is bare and stoichiometric. A learned potential (PET-OMat) chose its cut.", "The values leave out spin–orbit coupling.", "The remaining notes are on the crystal's structure and ground state.", "Tb is calculated as trivalent, with its 4f electrons held in the core, so their moment and levels are left out. Its PAW file is pslibrary's, regenerated with an added f projector that was set by agreement with VASP.", "Tb's filled 4f level can really lie above the anions' bands, and narrow the gap greatly.", "The gap in r²SCAN is usually too narrow, unless a real 4f level lies inside it.", "The ground state's values with spin–orbit coupling are our DFT code's without it, plus the changes that VASP finds in r²SCAN, since our DFT code can't add it with our PAW files that hold 4f electrons in the core."], "caution": "Some of these results are doubtful; see the notes after them.", "values": {"mean_surface_energy_J_per_m2": null, "ionisation_energy_eV": null, "electron_affinity_eV": null}, "structure": {"origin_choice": 2, "cell": {"a": 10.417}, "sites": [["Tb", "16c", 0, 0, 0], ["Sn", "16d", 0.5, 0.5, 0.5], ["O", "8a", 0.125, 0.125, 0.125], ["O", "48f", 0.4128, 0.125, 0.125]], "relaxed_in": "r²SCAN", "starting_structure": "a calculated one from the Materials Project", "slab": {"atoms": 176, "thickness_A": 19.1, "surface_cell": {"a": 7.37, "b": 16.47, "gamma": 77.1}}}, "ground_state": {"method": "r²SCAN", "program": "our DFT code", "energy_above_hull_meV_per_atom": 0, "magnetic_order_without_4f_moments": "none"}, "notes_on_the_results": {"notes": ["As cut, the slab has an electric field inside, from a polar cut or from charge that passes between its sides, and it wasn't relaxed. Another termination of this face needn't have one. Such a field tilts a slab's levels, and makes its energy depend on its thickness. So its figures are unreliable, and none is given as a value."], "on_the_method": {"known_error": "None applies, since it gives no value."}}, "run_times": {"this_property": ["The learned potential PET-OMat, first guess at the structure, which DFT may not use (22 atoms): 12 s on 4 vCPUs (AMD EPYC).", "The learned potential PET-OMat, screening and relaxations of candidate slabs, 6 runs: from 64 s (at most 128 atoms, 1 face) to 4.2 min (at most 128 atoms, 7 faces) on 16 vCPUs, summing to 15 min.", "Our DFT code, r²SCAN single point, 25 runs: from 17 s (66 atoms, 6 k-points, cell with vacuum) to 25 min (176 atoms, 32 k-points, cell with vacuum) on 16 vCPUs, summing to 2.0 h.", "Our DFT code, r²SCAN single point, 4 runs: from 11 s (22 atoms, 36 k-points) to 24 s (44 atoms, 24 k-points) on 4 vCPUs (AMD EPYC), summing to 72 s.", "Our DFT code, r²SCAN single point, 2 runs (22 atoms): 19 s (42 k-points) and 7.2 min (896 k-points) on 4 vCPUs (Intel Xeon).", "Our DFT code, r²SCAN relaxation in a fixed cell, 3 runs (cell with vacuum): from 41 s (66 atoms, 6 k-points, 5 steps) to 2.3 min (110 atoms, 20 k-points, 7 steps) on 16 vCPUs (AMD EPYC), summing to 3.9 min.", "Our DFT code, HSE06 single point, 2 runs: 18 s (22 atoms, 16 k-points) and 2.0 h (66 atoms, 6 k-points, cell with vacuum) on 16 vCPUs (AMD EPYC).", "Our DFT code, r²SCAN single point with band energies, 2 runs (22 atoms, bands at 1 k-point): 6 s (16 k-points) and 6 s (3×3×3 k-mesh) on 4 vCPUs (AMD EPYC).", "Together these used 71 vCPU-hours.", "These runs were for 8 cuts of its faces together."]}}